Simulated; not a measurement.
{"title": "On bare rutile SnO₂(110), TiF₄ converts the oxide: one Sn atom leaves with F ligands, and the rest of the reagent stays", "sort": "conversion", "process": "A model of a step in thermal atomic layer etching. Materials and reagents are varied systematically, so this pair needn't be a known or workable etch.", "surface": "bare rutile SnO₂(110). The reacting atom is one of the top Sn atoms, chosen for its low coordination. It starts with 5 O as neighbours.", "notation": "Each energy is that of its equation's right side less the left, so it's negative where energy is released. What isn't in square brackets is a gas.", "series": [{"series": "On oxides, TiF₄ converts the oxide: a metal atom leaves with F ligands, and the rest of the reagent stays", "what_changes": "the surface", "here": "bare rutile SnO₂(110)"}, {"series": "On bare rutile SnO₂(110), a reagent converts the oxide: one Sn atom leaves with F ligands, and the rest of the reagent stays", "what_changes": "the reagent", "here": "TiF₄"}], "method": {"slab": "The slab was cut from the bulk crystal, with 4 trilayers, of which the lowest 2 are held. Its back is bare and relaxed. For this record DFT relaxed all but the 72 held atoms of the slab's 144 (Sn₄₈O₉₆), in a periodic cell of 11.71 by 11.71 Å at 70° (1.29 nm²) that is 32.5 Å high.", "dft": "Plane-wave PAW DFT in our DFT code, with a cutoff of 570 eV (around which the plane waves fade out), the Γ point alone, Gaussian smearing of 0.02 eV and a dipole correction. Each gas is one molecule in a box, at the same cutoff. Structures were converged on r²SCAN+rVV10's own forces, to 0.03 eV/Å unless a doubt says otherwise, by our optimiser, in which a learned potential only chooses the next point. Each energy is then a single point with a search for lower electronic states, magnetic ones included. The values in HSE06-D3(BJ), rev-vdW-DF2, RPBE and ωB97M-V are such single points on r²SCAN+rVV10's structures, and not those methods' own minima or saddles. RPBE has no dispersion term, so can put a state that dispersion binds, as it does a large adsorbed molecule, far too high.", "search": "Each changed surface was searched with the potential PET-MAD-S 1.6, learned from r²SCAN without spin, with D3(BJ) added, in 432 relaxations from random starts, short hot dynamics, ligands placed anew and hops of anions. Only forms in which every ligand is whole and bonded to some metal atom or the new centre, and no other metal atom has moved by over 1.6 Å, were counted. Those counts include a deeper search, from new starts and with more moves of anions, for the surface with 1 Ti in place of its Sn atom. Molecules' shapes and spins were searched with the learned potential OrbMol-v2. DFT relaxed the lowest one or few of each, and its own lowest is given. A lower form may exist."}, "known_errors": ["This sort of step hasn't been checked against measurements on surfaces.", "A search with twice the effort and another seed led DFT to a form of one of the changed surfaces over 0.1 eV lower in 11 of 46 repeated cases (by up to 1.33 eV). Those repeats were made without any deeper search. On halides, slabs with 1.5 to 2.1 times the atoms changed 12 cases' energies by 0.076 eV on average (2.1% of their mean size), and by at most 0.22. VASP, on the same structures and where it found the same total moments, changed 26 cases' energies by 0.035 eV on average (1.3% of their mean size), and by at most 0.18. A finer k-mesh changed 24 cases' energies by 0.007 eV on average (0.2% of their mean size), and by at most 0.08.", "With two or more ligands on the atom, one search alone can miss a far lower form. ", "Molecules and crystals passed our check of the changes between like cases, against measured or tabulated enthalpies, which include the vibrations that these energies lack. r²SCAN+rVV10's mean errors, with their shares of the enthalpies' mean size, were 0.17 eV (5%) for 19 sublimations of halides, 0.10 eV (9%) for 13 gaseous dimers and adducts, 0.31 eV (33%) for 9 gas reactions that each exchange two to four F for Cl (half of it from InF₃ alone) and 0.33 eV (35%) for 4 reactions that form gaseous acetylacetonates. In the first two groups its values mostly lie above the enthalpies. On r²SCAN+rVV10's structures the four shares were 4, 8, 50 and 52% in HSE06-D3(BJ); 11, 10, 39 and 46% in rev-vdW-DF2; 43, 42, 41 and 53% in RPBE; 4, 5, 35 and 24% in ωB97M-V.", "Energies are electronic ones, extrapolated to no smearing, with no zero-point, thermal or entropy terms and no spin–orbit coupling. They hold for this slab and coverage, and the slab's size wasn't varied for this case.", "These are differences between minima. No barrier was calculated, nor any decomposition of the ligands, and each gas is the one written molecule, though some would condense or form larger ones.", "A conversion counts from the free reagent and the bare surface, so it includes the binding of all that stays. The merely adsorbed reagent may lie far lower, so a negative value doesn't show that the oxide is etched."], "doubts": ["Binding on this face changes with the number of layers. On the bare slab, split water is bound about 0.1 eV (6%) more weakly than with five or six."], "values": [{"quantity": "energy of the conversion", "definition": "[the starting surface] + TiF₄ → [the surface with 1 Ti in place of its Sn atom] + SnF₄", "eV": {"r²SCAN+rVV10": 1.77, "HSE06-D3(BJ)": 1.7, "rev-vdW-DF2": 1.65, "RPBE": 1.46, "ωB97M-V": 1.79}, "agreement": "The 4 methods with dispersion agree on the sign, and span 0.14 eV, or 8% of r²SCAN+rVV10's value. RPBE, without dispersion, has the same sign as r²SCAN+rVV10."}], "states": {"about": "All of these are r²SCAN+rVV10's, unless a key names another method. An atom's number is its place in the cell, and a bonded neighbour is any atom within about 1.3 times the sum of the covalent radii. A slab's gap and edges are those of the whole thin slab at its k-points, surface states and underside included, so they aren't the material's own. Where a molecule has no bound empty level, its LUMO is a state of its box. The dipole is the whole cell's, and is positive where its positive end is on top. Numbers differ from state to state. Positions are those of the reacting atom, its ligands and their bonded neighbours, or of the atoms around a vacancy, with the vacuum along +z.", "each": [{"state": "the starting surface", "formula": "Sn₄₈O₉₆", "bonded_neighbours_Å": {"Sn116": "O104 1.98, O127 2.05, O128 2.05, O134 2.05, O133 2.05"}, "bonds_that_tie_it_to_the_surface_Å": {"Sn116": [1.98, 2.05, 2.05, 2.05, 2.05]}, "bader_charges_e": {"Sn116": 2.53}, "gap_eV": {"r²SCAN+rVV10": 1.44, "HSE06-D3(BJ)": 2.43}, "band_edges_from_the_vacuum_eV": {"r²SCAN+rVV10": {"highest_filled": -7.84, "lowest_empty": -6.4}, "HSE06-D3(BJ)": {"highest_filled": -8.65, "lowest_empty": -6.22}}, "dipole_e_Å": -0.02, "positions_Å": "O104 12.41 4.58 15.33; Sn116 12.40 4.58 17.31; O127 10.38 4.69 17.60; O128 13.00 6.52 17.60; O133 11.81 2.64 17.60; O134 14.43 4.48 17.60"}, {"state": "TiF₄", "formula": "TiF₄", "bonded_neighbours_Å": {"Ti1": "F4 1.75, F5 1.75, F3 1.75, F2 1.75"}, "bader_charges_e": {"Ti1": 2.42, "F5": -0.61}}, {"state": "the surface with 1 Ti in place of its Sn atom", "formula": "Sn₄₇TiO₉₆", "bonded_neighbours_Å": {"Ti144": "O104 1.81, O127 1.97, O126 1.97, O132 1.98, O133 1.98"}, "bonds_that_tie_it_to_the_surface_Å": {"Ti144": [1.81, 1.97, 1.97, 1.98, 1.98]}, "bader_charges_e": {"Ti144": 2.35}, "gap_eV": {"r²SCAN+rVV10": 1.34, "HSE06-D3(BJ)": 2.35}, "band_edges_from_the_vacuum_eV": {"r²SCAN+rVV10": {"highest_filled": -7.82, "lowest_empty": -6.48}, "HSE06-D3(BJ)": {"highest_filled": -8.64, "lowest_empty": -6.29}}, "dipole_e_Å": -0.11, "positions_Å": "O104 12.40 4.58 15.39; O126 10.47 4.71 17.54; O127 12.95 6.45 17.54; O132 11.86 2.72 17.54; O133 14.34 4.46 17.54; Ti144 12.40 4.59 17.19"}, {"state": "SnF₄", "formula": "SnF₄", "bonded_neighbours_Å": {"Sn1": "F5 1.88, F4 1.88, F2 1.88, F3 1.88"}, "bader_charges_e": {"Sn1": 2.72, "F2": -0.68, "F3": -0.68, "F4": -0.68, "F5": -0.68}, "homo_lumo_gap_eV": {"r²SCAN+rVV10": 6.39, "HSE06-D3(BJ)": 7.95}, "positions_Å": "Sn1 8.10 8.09 7.92; F2 9.22 9.13 6.82; F3 6.78 7.26 6.86; F4 7.26 9.20 9.19; F5 9.11 6.78 8.81"}]}, "run_times": ["r²SCAN+rVV10 relaxation in our DFT code, with the learned potential PET-MAD choosing the steps, 2 runs (144 atoms): 53 to 77 s each on 16 vCPUs (AMD EPYC).", "r²SCAN+rVV10 single point in our DFT code, with a search for lower electronic states, 2 runs (144 atoms): 75 to 227 s each on 16 vCPUs (AMD EPYC, Intel Xeon).", "search for low forms with the learned potential PET-MAD and D3(BJ), 4 runs (144 to 147 atoms): 1,743 to 6,568 s each on 16 vCPUs (AMD EPYC, Intel Xeon).", "search for low forms with the learned potential PET-MAD and D3(BJ) (144 atoms): 1,638 s on 32 vCPUs (Intel Xeon).", "rev-vdW-DF2 single point in our DFT code, with a search for lower electronic states, 2 runs (144 atoms): 55 to 78 s each on 16 vCPUs (AMD EPYC).", "RPBE single point in our DFT code, with a search for lower electronic states, 2 runs (144 atoms): 53 to 77 s each on 16 vCPUs (AMD EPYC).", "HSE06-D3(BJ) single point in our DFT code, with a search for lower electronic states (144 atoms): 14 s on one H200.", "ωB97M-V single point in our DFT code, with a search for lower electronic states (144 atoms): 31 s on one H200.", "search for a molecule's low forms with the learned potential OrbMol-v2, 2 runs (5 atoms): 13 s each on 8 vCPUs (AMD EPYC, Intel Xeon).", "r²SCAN+rVV10 relaxation of a molecule in our DFT code, with the learned potential OrbMol-v2 choosing the steps, 2 runs (5 atoms): 15 to 35 s each on 16 vCPUs (AMD EPYC).", "r²SCAN+rVV10 single point of a molecule in our DFT code, with a search for lower electronic states, 2 runs (5 atoms): 35 to 60 s each on 8 vCPUs (AMD EPYC).", "rev-vdW-DF2 single point of a molecule in our DFT code, with a search for lower electronic states, 2 runs (5 atoms): 20 to 32 s each on 8 vCPUs (AMD EPYC).", "RPBE single point of a molecule in our DFT code, with a search for lower electronic states, 2 runs (5 atoms): 10 to 19 s each on 8 vCPUs (AMD EPYC).", "HSE06-D3(BJ) single point of a molecule in our DFT code, with a search for lower electronic states, 2 runs (5 atoms): 10 to 11 s each on one H200.", "ωB97M-V single point of a molecule in our DFT code, with a search for lower electronic states, 2 runs (5 atoms): 10 to 13 s each on one H200.", "HSE06-D3(BJ) single point in our DFT code, with a search for lower electronic states (144 atoms): 456 s on 16 vCPUs (Intel Xeon).", "ωB97M-V single point in our DFT code, with a search for lower electronic states (144 atoms): 2,308 s on 16 vCPUs (Intel Xeon)."]}